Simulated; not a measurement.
{"formula": "LiSr3IrO6", "space_group": "C2/c", "property": "lattice thermal conductivity", "of": {"temperature_K": 600}, "method": {"name": "the phonons' Boltzmann equation with three-phonon, four-phonon and isotope scattering but none by spins, and wave-like tunnelling between branches, on forces from r²SCAN", "program": "The DFT code, phono3py 4.13 and FourPhonon 1.3, with our own scripts for the force constants", "known_error": "Our test against measurement left out runs that failed such a check."}, "notes": ["The crystal is taken as perfectly ordered, and any mixing of its elements on one kind of site, as in a solid solution, would usually lower the conductivity, and greatly if their masses differ widely.", "The forces are those of the antiferromagnetic state that was calculated, at 0 K. Heat that the spins carry is left out, and so is their scattering of phonons. That scattering would lower the lattice's part, above all where the spins are disordered. In our test at 300 K, MnF₂, MnO and MnTe, and NiO and Fe₂O₃ with a U, came out at 0.7 to 1.4 times their measured conductivities, but Cr₂O₃ at 3.4 times.", "An element's sites are numbered in the order in which the structure lists them.", "Wavevectors q are in the reciprocal axes of the conventional cell.", "The values leave out spin–orbit coupling.", "The remaining notes are on the crystal's structure and ground state.", "The magnetic orders were compared without spin–orbit coupling, which is strong on Ir, and can change which is lowest.", "r²SCAN can choose the wrong magnetic order, or give one to a crystal that really has none."], "caution": "Some of these results are doubtful; see the notes after them.", "structure": {"cell": {"a": 9.163, "b": 9.646, "c": 6.757, "beta": 92.5}, "sites": [["Li", "4e", 0, 0.7391, 0.25], ["Sr", "4e", 0, 0.3924, 0.25], ["Sr", "8f", 0.1842, 0.0713, 0.3934], ["Ir", "4c", 0.25, 0.25, 0], ["O", "8f", 0.0721, 0.1524, 0.0553], ["O", "8f", 0.1297, 0.4138, 0.9137], ["O", "8f", 0.2264, 0.1843, 0.7184]], "relaxed_in": "r²SCAN", "starting_structure": "a calculated one from the Materials Project"}, "values": {"conductivity_W_per_m_K": null}, "ground_state": {"method": "r²SCAN", "program": "dft", "energy_above_hull_meV_per_atom": 0, "magnetic_order": "antiferromagnetic"}, "notes_on_the_results": {"notes": ["Those differ slightly, which adds to the error of any difference between the runs, and can by itself fail a check.", "The conductivity isn't settled, since the fitted force constants miss the cubic forces by 29.2%, where the limit is 25%. That is a failure of the fit, which in a magnet or a metal can come of the electrons changing their state as the atoms move.", "The solution itself came to 2.01 W/(m K), as a mean over directions. That and the figures below may be far off, and count as no values. The force constants were fitted to the forces in 36 randomly displaced supercells, with Born charges found by perturbation theory with PBEsol+U, on the crystal as relaxed in that, with a U of 2.5 eV on Ir.", "By direction, the solution came to 1.89 W/(m K) along a, 1.97 along b and 2.19 along c.", "The heat capacity is 2.90 MJ/(m³ K). In displacements as large as classical thermal motion's, the cubic forces are 25% of the harmonic ones. The strongest bonds set that figure, which says little of a loosely held atom. Over all the modes, most of which carry little heat, the phonons' widths are on average 6.7% of their frequencies. Four-phonon collisions make 6% of the scattering of those that carry the heat.", "Half of the heat is carried by phonons below 63 cm⁻¹, and nine tenths below 151, in a spectrum that reaches 686 and whose widest gap runs from 423 to 474. Half is carried by free paths of over 10 nm, in modes that hold 0.73% of the heat capacity. Half is carried by phonons that are faster than 2.8 km/s, and half by those that live longer than 3.1 ps. These medians follow whichever modes still carry the heat, so more scattering can raise them.", "By frequency, in steps of 50 cm⁻¹ from zero, the shares of the heat are 34, 45, 11, 3, 1, 0 and 1%, with 5% above 350. By branch, counted from the lowest at each wavevector, the first 6 carry 18, 26, 29, 4, 3 and 2%, and the other 60 together 17%.", "These are the 8 modes with the largest shares of the heat on this mesh of 250 wavevectors, each with its number of equivalent wavevectors, its frequency, speed and lifetime, and their joint share: branch 3 at q = (0, 1/5, 0), ×2, 38 cm⁻¹, 5.4 km/s, 13 ps, 4.1%; branch 3 at q = (0, 1/5, 1/5), ×4, 63 cm⁻¹, 5.0 km/s, 4.9 ps, 3.3%; branch 2 at q = (1/5, 0, 0), ×2, 23 cm⁻¹, 3.2 km/s, 24 ps, 3.0%; branch 3 at q = (0, 0, 1/5), ×2, 51 cm⁻¹, 5.0 km/s, 6.0 ps, 2.7%; branch 3 at q = (1/5, 1/5, 0), ×4, 50 cm⁻¹, 4.8 km/s, 4.8 ps, 2.3%; branch 2 at q = (1/5, 1/5, 0), ×4, 31 cm⁻¹, 3.1 km/s, 11 ps, 2.2%; branch 3 at q = (1/5, 1/5, −1/5), ×4, 75 cm⁻¹, 5.0 km/s, 3.8 ps, 2.2%; branch 3 at q = (1/5, 0, 0), ×2, 35 cm⁻¹, 4.8 km/s, 7.6 ps, 2.1%. The modes nearest Γ also stand for the longer waves that the mesh misses, so their shares, and those of the lowest frequencies, depend on the mesh.", "It would be 5% higher without four-phonon scattering, the same with one isotope of each element, and the same by relaxation times. Tunnelling between modes gives 27% of it, or 0.55 W/(m K), which is left out of the shares of the heat above. Our own correction for the longest sound waves, which phono3py's mesh samples poorly, gives 12% of the conductivity. In grains of 100 nm, whose walls scatter every phonon, it is 1.79 W/(m K), or 89% as much. That includes 0.55 W/(m K) of tunnelling, which was calculated again with the walls' scattering added to the modes' widths. Of the heat in those grains, tunnelling aside, half is carried below 66 cm⁻¹ and nine tenths below 161, and the lowest three branches carry 70%. With tunnelling, the conductivity within such a grain is 1.69 W/(m K) along a, 1.74 along b and 1.96 along c. Tunnelling isn't calculated again for the mean values without four-phonon scattering and with one isotope of each element, but is held at 0.55 W/(m K).", "By the fitted force constants, the lowest optical mode at Γ is 106 cm⁻¹, with 79% of its kinetic energy on Sr (78% on Sr2) and 16% on Ir; and the lowest mode of the waves that double the cell, at q = (1/2, 1/2, 0), is 64 cm⁻¹, with 51% of its kinetic energy on Sr (47% on Sr2), 32% on Ir and 16% on O. A mode can be low because its atoms are heavy, so these shares needn't show which atom is held most loosely.", "At 600 K its phonons are strongly damped. Heat then also shifts their frequencies, which is left out, and can change the value by a third or more.", "A separate calculation of its harmonic spectrum, by frozen waves, found no imaginary mode at its own wavevectors.", "The remaining notes are on the crystal's structure and ground state.", "The crystal's relaxation began in space group R-3c with 22 atoms in the primitive cell, and didn't keep that symmetry.", "Against the structure on which the magnetic orders were first compared, the lowest one's relaxation strains the crystal by up to 1.3% and shifts atoms by up to 0.11 Å.", "The ground state's band edges weren't searched for again with spin–orbit coupling, so its gap with that may be too wide.", "Without a U, the gap in r²SCAN of a compound with moments on an open d shell can be several times too narrow.", "By the formula's charges, its Ir has four 5d electrons, and in an octahedron spin–orbit coupling usually leaves such an ion with no moment (J = 0). So the real crystal may well have no moments on Ir, and no order of them. In our tests K₂OsBr₆ and Ba₂YIrO₆ kept their moments even with the coupling, though both are really non-magnetic (Warzanowski et al., doi:10.1103/PhysRevB.108.125120, 2023; and Hammerath et al., arXiv:1707.06027, 2017)."]}, "run_times": {"this_property": ["Drawing of randomly displaced supercells: 3 s on 4 vCPUs (AMD EPYC).", "r²SCAN single point, 37 runs (spin-polarised): from 3.3 min (132 atoms, 16 k-points) to 18 min (220 atoms, 12 k-points) on 16 vCPUs (AMD EPYC), summing to 5.8 h.", "r²SCAN single point (220 atoms, 12 k-points, spin-polarised): 17 min on 32 vCPUs (AMD EPYC).", "r²SCAN single point, 2 runs (220 atoms, spin-polarised): 26 min (2×2×2 k-mesh) and 2.3 h (18 k-points) on 32 vCPUs (AMD EPYC).", "PBEsol+U single point, 4 runs (44 atoms, spin-polarised): from 9 s (16 k-points) to 33 s (72 k-points) on 16 vCPUs (AMD EPYC), summing to 80 s.", "PBEsol+U search for the lowest filling of the orbitals (44 atoms, 6 k-points, spin-polarised, light settings): 4.1 min on 4 vCPUs (AMD EPYC).", "PBEsol+U relaxation (44 atoms, 45 k-points, spin-polarised, 8 steps): 44 s on 16 vCPUs (AMD EPYC).", "PBEsol+U single point with band energies, 3 runs (44 atoms, 72 k-points, spin-polarised): from 38 s (bands at 19 k-points) to 98 s (bands at 88 k-points) on 16 vCPUs (AMD EPYC), summing to 3.0 min.", "PBEsol+U DFPT permittivity and Born charges with their ground state (44 atoms, 72 k-points, further k-points of its own for the field's response, spin-polarised): 4.3 min on 16 vCPUs (AMD EPYC).", "phono3py and FourPhonon, phonon Boltzmann transport with three-phonon scattering and randomly sampled four-phonon processes, after a fit of force constants to given forces (22 atoms, 250 three-phonon q-points): 4.7 min on 16 vCPUs (AMD EPYC).", "Together these used 194 vCPU-hours."]}}